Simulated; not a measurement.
{"formula": "Cd2Sn2As3P", "space_group": "C2", "property": "surface energy and band edges", "of": {"face": "(1 0 0)", "termination": "half a plane of As, with CdSn at 1.52 Å beneath it as cut"}, "method": {"name": "r²SCAN+rVV10 on a slab, with HSE06 for the band edges that are marked so", "program": "dft", "known_error": "In our tests on ten faces, ionisation energies were on average 0.4 eV off in HSE06 and 0.8 in r²SCAN, and up to 1.1 and 1.7 too low (MgO), and seven faces' affinities 0.3 and 0.4 eV off on average, and up to 0.9 and 1.2; the surface energy is untested."}, "notes": ["The cut leaves half of one plane on each side, and a face that ends in a whole plane can have very different values.", "The cut breaks 5.4 Cd–As (2.64 to 2.65 Å) and 5.4 Sn–As (2.61 Å) bonds per nm², for the two new faces together.", "The slab is bare and stoichiometric. A learned potential (PET-OMat) chose its cut and starting positions, from which r²SCAN+rVV10 relaxed it, with its middle held. A reconstruction may have been missed.", "The values leave out spin–orbit coupling."], "caution": "Some of these results are doubtful; see the notes after them.", "structure": {"cell": {"a": 13.291, "b": 6.078, "c": 6.041, "beta": 116.77}, "sites": [["Cd", "4c", 0.1203, 0, 0.8598], ["Sn", "4c", 0.1243, 0.4888, 0.3771], ["As", "2a", 0, 0.7384, 0], ["As", "4c", 0.2503, 0.7401, 0.7495], ["P", "2b", 0, 0.2547, 0.5]], "relaxed_in": "r²SCAN+rVV10", "starting_structure": "a calculated one from the Open Quantum Materials Database", "slab": {"atoms": 64, "thickness_A": 23.7, "surface_cell": {"a": 6.08, "b": 12.08, "gamma": 90.0}}}, "values": {"surface_energy_J_per_m2": 0.75, "ionisation_energy_eV": 5.08, "electron_affinity_eV": 4.91, "ionisation_energy_hse06_eV": 5.23, "electron_affinity_hse06_eV": 4.73, "gap_at_face_eV": 0.18, "tensile_surface_stress_averaged_over_directions_N_per_m": 1.1, "outer_atoms_move_out_from_slab_middle_A": {"As": 0.1}}, "ground_state": {"method": "r²SCAN+rVV10", "program": "dft", "energy_above_hull_meV_per_atom": 2, "magnetic_order": "none"}, "notes_on_the_results": {"notes": ["Relaxing forms new As–As bonds of 2.48 Å.", "It moves Sn atoms by up to 1.1 Å, so the values are of a face that has rearranged, and may no longer end as it was cut.", "The remaining notes are on the crystal's structure and ground state.", "In r²SCAN+rVV10, a gap as narrow as this crystal's is often half the real one, or less."]}, "run_times": {"this_property": ["The learned potential PET-OMat, first guess at the structure, which DFT may not use (8 atoms): 6 s on 4 vCPUs (Intel Xeon).", "The learned potential PET-OMat, screening and relaxations of candidate slabs, 3 runs (at most 128 atoms): from 65 s (1 face) to 6.7 min (15 faces) on 16 vCPUs (AMD EPYC), summing to 9.0 min.", "r²SCAN+rVV10 single point, 10 runs: from 33 s (8 atoms, 140 k-points) to 4.4 min (16 atoms, 480 k-points) on 4 vCPUs, summing to 18 min.", "r²SCAN+rVV10 single point, 17 runs: from 35 s (48 atoms, 6 k-points, cell with vacuum) to 4.6 min (64 atoms, 40 k-points, cell with vacuum) on 16 vCPUs (AMD EPYC), summing to 32 min.", "r²SCAN+rVV10 relaxation in a fixed cell, 7 runs (cell with vacuum): from 90 s (48 atoms, 8 k-points, 7 steps) to 5.5 min (64 atoms, 20 k-points, 6 steps) on 16 vCPUs (AMD EPYC), summing to 17 min.", "HSE06 single point (8 atoms, 75 k-points): 19 s on 16 vCPUs (AMD EPYC).", "HSE06 single point with band energies (8 atoms, 75 k-points, bands at 5 k-points): 31 s on 16 vCPUs (AMD EPYC).", "r²SCAN+rVV10 single point with band energies, 2 runs (8 atoms, bands at 1 k-point): 16 s (75 k-points) and 31 s (5×5×5 k-mesh) on 4 vCPUs.", "r²SCAN+rVV10 single point with band energies, 2 runs (64 atoms, 15 k-points, bands at 14 k-points, cell with vacuum): 2.1 to 3.4 min each on 16 vCPUs (AMD EPYC).", "HSE06 single point, 3 runs (48 atoms, 6 k-points, cell with vacuum): 39 to 95 min each on 32 vCPUs (AMD EPYC), summing to 2.9 h.", "Together these used 113 vCPU-hours.", "These runs were for 6 cuts of its faces together."]}}